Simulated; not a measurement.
{"formula": "IrPd2In3", "space_group": "Cmmm", "property": "plasma frequency and Fermi velocity", "method": {"name": "r²SCAN", "program": "The DFT code and BoltzTraP2 26.3.1", "known_error": "In our tests on 28 metals, its plasma frequencies missed the measured ones by 13% in the median and were mostly too high, most of all in the magnets Fe and FeSn, at 1.7 and 2.6 times the measured."}, "notes": ["BoltzTraP2 interpolated the bands from 3210 irreducible k-points. The sums over the Fermi surface are at 300 K, without spin–orbit coupling. The plasma frequency is Drude's, unscreened. All electrons are taken to have one mean free path λ, which isn't calculated. Correlations that make electrons heavier are left out."], "structure": {"cell": {"a": 4.544, "b": 13.665, "c": 6.66}, "sites": [["Ir", "4i", 0, 0.3336, 0], ["Pd", "2a", 0, 0, 0], ["Pd", "2d", 0, 0, 0.5], ["Pd", "4j", 0, 0.3364, 0.5], ["In", "4l", 0, 0.5, 0.2457], ["In", "8n", 0, 0.1679, 0.2477]], "relaxed_in": "r²SCAN", "starting_structure": "a calculated one from the Alexandria database"}, "values": {"plasma_frequency_eV": 5.02, "rms_fermi_velocity_1e5_m_per_s": 6.21, "resistivity_times_mean_free_path_1e-16_ohm_m2": 13.4, "lowest_plasma_frequency_eV": 4.58, "highest_plasma_frequency_eV": 5.57, "resistivity_times_mean_free_path_along_best_axis_1e-16_ohm_m2": 11.1, "resistivity_times_mean_free_path_along_worst_axis_1e-16_ohm_m2": 15.9}, "ground_state": {"method": "r²SCAN", "program": "dft", "energy_above_hull_meV_per_atom": 58, "magnetic_order": "none"}, "notes_on_the_results": {"notes": ["The plasma frequency is 5.57 eV along c, 4.86 along a and 4.58 along b, with a root mean square of 5.02. On their own k-mesh, these sums have 0.43 states per eV and atom at the Fermi level.", "The resistivity times λ is 11.1 × 10⁻¹⁶ Ω m² along c, 14.0 along a and 15.9 along b, with a harmonic mean of 13.4."]}, "run_times": {"this_property": ["r²SCAN single point with band energies, 11 runs (12 atoms, 192 k-points): from 12 s (bands at 72 k-points) to 40 s (bands at 1,134 k-points) on 16 vCPUs (AMD EPYC), summing to 4.3 min.", "BoltzTraP2, band interpolation and Boltzmann transport, 4 runs (12 atoms, 8 bands): from 9 s (72 irreducible k-points) to 15 s (1,134 irreducible k-points) on 4 vCPUs (AMD EPYC), summing to 49 s.", "BoltzTraP2, band interpolation and Boltzmann transport (12 atoms, 8 bands, 3,210 irreducible k-points): 68 s on 32 vCPUs (AMD EPYC).", "Together these used 1.8 vCPU-hours."]}}